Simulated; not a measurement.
{"formula": "CsK2TcBr8", "space_group": "P2/m", "property": "altermagnetism and spin splitting", "method": {"name": "r²SCAN+rVV10", "program": "dft", "known_error": "Its classing of a given order agreed with a second analysis for all 137 antiferromagnets in our tests, so it is as sure as the calculated order and structure."}, "notes": ["In the calculated order, spins are opposed in all of the Tc–Tc pairs at 6.00 Å and in none at 7.11 Å. The real crystal's pattern can be another.", "The remaining notes are on the crystal's structure and ground state.", "Without a U, the gap in r²SCAN+rVV10 of a compound with moments on an open d shell can be several times too narrow.", "r²SCAN+rVV10 can choose the wrong magnetic order, or give one to a crystal that really has none."], "values": {"is_altermagnet": false, "largest_spin_moment_within_a_sphere_μB": 2.17}, "structure": {"cell": {"a": 5.999, "b": 7.109, "c": 9.4, "beta": 107.95}, "sites": [["Cs", "1a", 0, 0, 0], ["K", "2n", 0.3358, 0.5, 0.684], ["Tc", "1c", 0, 0, 0.5], ["Br", "2m", 0.3543, 0, 0.7313], ["Br", "2n", 0.2477, 0.5, 0.0039], ["Br", "4o", 0.1729, 0.2493, 0.3755]], "relaxed_in": "r²SCAN+rVV10", "starting_structure": "a calculated one from the Alexandria database"}, "ground_state": {"method": "r²SCAN+rVV10", "program": "dft", "energy_above_hull_meV_per_atom": 44, "magnetic_order": "antiferromagnetic"}, "notes_on_the_results": {"notes": ["It isn't an altermagnet, since a translation takes one spin's atoms to the other's, which makes the two spins' bands the same at every k-point. None of the orders that were searched is one."]}}